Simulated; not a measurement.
{"formula": "Tl3Se2S", "space_group": "Immm", "property": "optical response and colour of a metal", "method": {"name": "r²SCAN+rVV10", "program": "dft", "known_error": "In our tests on 21 metals, its reflectance near 633 nm missed the measured one by 4 percentage points in the median, but by 19 to 28 in copper, TiN and AuAl₂, and in an earlier test by 38 in VN."}, "notes": ["The spectrum is that of independent particles, without local fields or spin–orbit coupling. The free electrons' damping isn't calculated, but taken as 0.1 eV. The transitions between bands are smeared by 0.1 eV, and their lifetimes, which would smooth peaks and dips, are left out.", "A reflectance is a flat surface's at normal incidence, and the colour is that of its mirror reflection in daylight. They and ε are means over polarisations. The film is free-standing and has that mean ε, and the sunlight is AM1.5G. The sphere is far smaller than the wavelength, and a value for a range is a mean over photon energy. The dip is the lowest clear local minimum from 390 to 750 nm, and its place is only rough.", "The lowest plasmon is taken as the first energy at which ε₁ rises through zero with an ε₂ under 2, or under 5 if that zero is sharp. The strongest peak of energy loss can lie far higher."], "structure": {"cell": {"a": 4.102, "b": 6.126, "c": 12.341}, "sites": [["Tl", "2a", 0, 0, 0], ["Tl", "4i", 0, 0, 0.3402], ["Se", "4j", 0.5, 0, 0.1643], ["S", "2d", 0.5, 0, 0.5]], "relaxed_in": "r²SCAN+rVV10", "starting_structure": "a calculated one from the Alexandria database"}, "values": {"unscreened_plasma_energy_of_free_electrons_eV": 5.32, "least_unscreened_plasma_energy_over_polarisations_eV": 3.81, "polarisation_of_plasmon_and_onset": "along c", "lowest_plasmon_eV": 1.64, "interband_onset_eV": null, "width_of_clear_window_above_plasmon_eV": 0.0, "reflectance_percent": {"450 nm": 54, "550 nm": 51, "633 nm": 43, "650 nm": 40}, "permittivity_at_633_nm": {"ε1": 11, "ε2": 14}, "dip_in_reflectance": {"wavelength_nm": 740, "reflectance_percent": 26}, "interband_ε2": {"0.5 eV": 37, "0.75 eV": 7.3, "1 eV": 2.2, "1.25 eV": 1.1, "1.5 eV": 1.6, "2 eV": 16, "3 eV": 6.3, "5 eV": 5.7}, "colour_CIELAB": {"L*": 76, "a*": -5, "b*": -4, "C*": 6}, "sunlight_absorbed_by_an_opaque_piece_percent": 43, "daylight_through_a_10_nm_film_percent": 24, "width_of_hyperbolic_range_eV": 0.4, "absorption_of_a_small_sphere_in_water_um2_per_um3": {"400 to 700 nm": 16, "700 to 1350 nm": 11}, "mean_interband_ε2_from_800_to_2500_nm": 6.1}, "ground_state": {"method": "r²SCAN+rVV10", "program": "dft", "energy_above_hull_meV_per_atom": 30, "magnetic_order": "none"}, "notes_on_the_results": {"notes": ["The free electrons' plasma energy is 5.32 eV (5.9 along a, 3.8 along b and 6.0 along c). The plasmon is given for light polarised along c, where the crystal conducts best. With the transitions between bands, the lowest plasmon lies at 1.64 eV, where that polarisation's ε₁ rises through zero and ε₂, with the free electrons' part, is 3.7. With such a loss a zero counts only if its width is under a fifth of its energy, and this one's width is 0.18 eV, which depends on the assumed damping. By axis, the lowest plasmons are: 1.63 eV along a, 1.10 eV along b and 1.64 eV along c.", "Up to 8 eV, the mean ε₂ of the transitions between bands has local peaks of 19 at 2.2 eV and 9.3 at 4.2 eV. For light polarised along c, the ε₂ of the transitions between bands is already over 1 at 0.3 eV, the lowest energy that is looked at, so no onset is given. But it falls under 1 higher up. Counting only energies below 5 eV, it stays there longest from 1.20 eV, and that stretch ends at 1.46 eV. It is over 1 at the plasmon, so no clear window, in which it would stay under 1, opens there.", "At 633 nm, depending on the polarisation, it reflects 45% along a, 41% along b and 44% along c, a contrast of 4 points.", "Between 0.5 and 5 eV, a small sphere of it in water absorbs with its most prominent peak at 1.55 eV, where its cross-section for each volume is 37 μm² per μm³ and ε is −3.6 + 2.7i for the polarisation that absorbs most. By 5 eV that cross-section has risen further, to 69. The sphere's plasmon needs ε₁ near −3.5 and a small ε₂.", "From 1.16 eV to 1.56 eV the crystal is hyperbolic: ε₁ is negative for one polarisation and positive for another, and in both larger in size than ε₂. The loss matters least at 1.39 eV, where ε is −11 + 2.8i along a, 6.6 + 1.2i along b and −11 + 2.1i along c. Its lower end is set by the positive ε₁, and just beyond it ε is 1.3 + 1.5i along b. Its upper end is set by the negative ε₁, and just beyond it ε is −2.7 + 2.9i along c. The next widest such range is from 2.99 to 3.21 eV.", "The remaining notes are on the crystal's structure and ground state.", "The crystal's relaxation began in space group C2/c with 12 atoms in the primitive cell, and ended within 0.03 Å of the higher symmetry of space group Immm."]}, "run_times": {"this_property": ["r²SCAN+rVV10 single point with independent-particle optics (6 atoms, 432 k-points, 84 bands, k·p interpolation between the k-points): 94 s on 4 vCPUs (Intel Xeon)."]}}